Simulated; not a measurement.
{"formula": "Zr2RuZn", "space_group": "P4/mmm", "property": "relaxed structure and formation energy", "method": {"name": "r²SCAN", "program": "dft", "known_error": "On alloys and other crystals with few anions or none in our tests, it missed measured formation enthalpies by 0.05 eV per atom and volumes by 1.5% on average. Its competing phases and elements may have used any of our builds. Put on one zero, their energies agreed within 0.13 meV per atom in nine of ten, but about one magnetic run in fifty ended in another state."}, "notes": ["A learned potential took the relaxation's first steps, and DFT finished it. No distortion of lower symmetry was looked for, except any that an order of spins or orbitals brings, so the crystal may be unstable against one.", "The hull is built from a list of measured and predicted phases of these elements, in the same method. Most of those were relaxed by a learned potential and then loosely by DFT, which in a few left the potential's cell as it was.", "In our tests the cohesive energies of 22 transition metals missed by 0.4 eV per atom on average, and a compound carries its elements' errors in proportion.", "The states at the Fermi level are averaged over about 0.1 eV.", "The formation energy is relative to ω-Zr (lower in r²SCAN than its usual form), hcp Ru and hcp Zn.", "Our list of phases has no other structure of this formula, so none was compared."], "structure": {"cell": {"a": 3.274, "c": 6.665}, "sites": [["Zr", "2g", 0, 0, 0.2432], ["Ru", "1c", 0.5, 0.5, 0], ["Zn", "1d", 0.5, 0.5, 0.5]], "relaxed_in": "r²SCAN", "before_relaxation": {"source": "a calculated one from the Alexandria database", "space_group": "P4/mmm", "cell": {"a": 3.294, "c": 6.706}, "sites": [["Zr", "2g", 0, 0, 0.2426], ["Ru", "1c", 0.5, 0.5, 0], ["Zn", "1d", 0.5, 0.5, 0.5]]}}, "values": {"formation_energy_eV_per_atom": -0.486, "energy_above_hull_meV_per_atom": 35, "cohesive_energy_eV_per_atom": 5.27, "band_gap_eV": 0.0, "states_at_fermi_level_per_eV_per_atom": 0.33, "unenhanced_sommerfeld_coefficient_mJ_per_K2_per_mol_of_atoms": 0.79, "density_g_per_cm3": 8.11, "volume_Å3_per_atom": 17.86, "magnetic_order": "none", "dimensions_of_bonding": 3, "is_polar": false, "nearest_neighbours_Å": {"Zr–Ru": 2.83, "Zr–Zn": 2.88}, "neighbours": {"Zr": "4 Ru at 2.83 Å, 4 Zn at 2.88 Å and 6 Zr (1 at 3.24, 4 at 3.27 and 1 at 3.42 Å)", "Ru": "8 Zr at 2.83 Å, 4 Ru at 3.27 Å and 2 Zn at 3.33 Å", "Zn": "8 Zr at 2.88 Å, 4 Zn at 3.27 Å and 2 Ru at 3.33 Å"}, "lowest_mixture_of_other_formulas": [{"formula": "ZrRu", "space_group": "Pm-3m", "share_of_atoms": 0.5, "formation_energy_eV_per_atom": -0.72, "structure_is_from": "the Materials Project"}, {"formula": "ZrZn", "space_group": "Pm-3m", "share_of_atoms": 0.5, "formation_energy_eV_per_atom": -0.322, "structure_is_from": "the Materials Project"}], "energy_above_that_mixture_meV_per_atom": 35}, "notes_on_the_results": {"notes": ["No lower state came from starting with parallel or opposed spins."]}, "run_times": {"relaxation_and_ground_state": ["The learned potential PET-MAD, first guess at the structure, which DFT may not use (4 atoms): 9 s on 4 vCPUs (AMD EPYC).", "r²SCAN single point, 11 runs: from 4 s (4 atoms, 432 k-points, light settings) to 17 s (8 atoms, 216 k-points, spin-polarised, light settings) on 4 vCPUs (AMD EPYC), summing to 87 s.", "r²SCAN relaxation (4 atoms, 512 k-points, 5 steps): 11 s on 4 vCPUs (AMD EPYC).", "r²SCAN relaxation (4 atoms, 2,744 k-points, 5 steps): 11 s on 16 vCPUs (AMD EPYC).", "r²SCAN single point with band energies (4 atoms, 576 k-points, bands at 269 k-points): 9 s on 4 vCPUs (AMD EPYC).", "Together these used 11 vCPU-minutes."]}}